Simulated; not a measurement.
{"formula": "Sr2AgSn", "space_group": "P4/mmm", "property": "electric field gradients and quadrupole couplings", "method": {"name": "r²SCAN", "program": "dft", "known_error": "In our tests on 74 crystals, 83 quadrupole couplings of various elements lay typically 10% from the measured ones, and within 25% four times in five, though small ones can be far off."}, "notes": ["The gradients are for atoms at rest. Vzz is the tensor's principal value of largest size. A coupling is the size of eQVzz/h, for the isotope's tabulated quadrupole moment Q (Stone, IAEA, INDC(NDS)-0833, 2021).", "Spin–orbit coupling is left out, which can move the gradients at and beside Sn. In our tests it moved some heavy elements' by next to nothing, and Bi's in Bi₂Se₃ by over half."], "caution": "Some of these results are doubtful; see the notes after them.", "values": {"sites": {"Sr": {"Vzz_1e21_V_per_m2": -3.89, "asymmetry": 0.44, "Vzz_axis": "at right angles to c", "isotope": "87Sr", "quadrupole_coupling_size_MHz": 28.7, "highest_NQR_line_MHz": 4.7}, "Ag": {"Vzz_1e21_V_per_m2": -2.21, "asymmetry": 0.0}, "Sn": {"Vzz_1e21_V_per_m2": 17.9, "asymmetry": 0.0}}}, "structure": {"cell": {"a": 5.729, "c": 3.826}, "sites": [["Sr", "2e", 0, 0.5, 0.5], ["Ag", "1a", 0, 0, 0], ["Sn", "1c", 0.5, 0.5, 0]], "relaxed_in": "r²SCAN", "starting_structure": "a calculated one from the Alexandria database"}, "ground_state": {"method": "r²SCAN", "program": "dft", "energy_above_hull_meV_per_atom": 87, "magnetic_order": "none"}, "notes_on_the_results": {"notes": ["At Ag and Sn, a coarser mesh of k-points may change the gradient by up to a quarter, or by 0.04 × 10²¹ V/m² where it is small.", "The remaining notes are on the crystal's structure and ground state.", "Another structure of this formula, one built by analogy with a form of Ca₂AgSn, in space group Fm-3m, lies 23 meV per atom below the crystal."]}, "run_times": {"this_property": ["r²SCAN single point with electric field gradients (4 atoms, 7,840 k-points): 22 s on 16 vCPUs (Intel Xeon).", "r²SCAN single point with electric field gradients (4 atoms, 2,940 k-points): 34 s on 4 vCPUs (Intel Xeon).", "Together these used 8.1 vCPU-minutes."]}}